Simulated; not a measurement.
{"formula": "Tl3ZrBr7", "space_group": "Cm", "property": "orbital make-up of the electronic states", "method": {"name": "r²SCAN+rVV10, with Löwdin's projections of the states", "program": "our DFT code", "known_error": "In our tests on 61 crystals, our DFT code and VASP agreed within 0.05 eV on a centre and 1 point on a share nine times in ten, but another choice of orbitals often changes a share by 10 to 60% of itself, and typically moves a centre by 0.1 eV, or by 0.3 for an early metal's d and 0.7 for a metal's p."}, "notes": ["Our DFT code projects the states on free atoms' orbitals, made orthogonal by Löwdin's method, and our own script averages over energy, so counts and shares are approximate.", "A shell's centre is the mean energy of the middle 80% of its filled states, over all its element's atoms, and its marks are the means around their 10% and 90% points. Its count includes its share of the bonds, so a formally empty shell has one too.", "Energies are from the valence-band top, and states are counted down to −17 eV. A shell may have gaps between its marks, so its centre is a mean and needn't be a level. Weight in a distant band can pull a mark far out, and the centre too.", "The shares of the highest filled and the lowest empty state are means over any states that are degenerate with them. Those within 0.3 eV can differ, since a flatter band nearby can outweigh that state.", "The rest of the states lies in shells that aren't named, such as most elements' outer s, or in no orbital, as between the atoms. Most metals' empty p shells aren't projected on, so their neighbours' counts and shares take in part of that weight.", "These states are calculated without spin–orbit coupling, which would split Br 4p and Tl 6p.", "The remaining notes are on the crystal's structure and ground state.", "The gap of a halide in r²SCAN+rVV10 is typically 25 to 35% too narrow, by our tests."], "values": {"filled_shells": {"Tl 6s": {"electrons_per_atom": 1.9, "centre_eV": -3.53, "lower_mark_eV": -4.9, "upper_mark_eV": -0.4}, "Tl 6p": {"electrons_per_atom": 0.8, "centre_eV": null, "lower_mark_eV": null, "upper_mark_eV": -0.8}, "Zr 4d": {"electrons_per_atom": 2.5, "centre_eV": null, "lower_mark_eV": null, "upper_mark_eV": -1.6}, "Br 4p": {"electrons_per_atom": 5.3, "centre_eV": -1.88, "lower_mark_eV": -3.5, "upper_mark_eV": -0.6}}, "shares_within_0.3_eV_of_the_valence_band_top_percent": {"Br 4p": 67, "Tl 6s": 26, "Tl 6p": 5, "Zr 4d": 1, "the rest": 1}, "shares_within_0.3_eV_of_the_conduction_band_bottom_percent": {"Zr 4d": 77, "Br 4p": 13, "Tl 6p": 8, "the rest": 2}, "shares_of_the_highest_filled_state_percent": {"Br 4p": 59, "Tl 6s": 35, "Tl 6p": 4, "the rest": 1}, "shares_of_the_lowest_empty_state_percent": {"Zr 4d": 78, "Tl 6p": 11, "Br 4p": 9, "the rest": 2}}, "structure": {"cell": {"a": 11.428, "b": 9.468, "c": 8.56, "beta": 122.41}, "sites": [["Tl", "2a", 0, 0, 0], ["Tl", "4b", 0.0104, 0.3003, 0.5555], ["Zr", "2a", 0.5049, 0, 0.0504], ["Br", "2a", 0.3292, 0, 0.1576], ["Br", "2a", 0.6868, 0, 0.9502], ["Br", "2a", 0.9939, 0, 0.6327], ["Br", "4b", 0.1445, 0.2964, 0.287], ["Br", "4b", 0.3554, 0.1923, 0.7945]], "relaxed_in": "r²SCAN+rVV10", "starting_structure": "a calculated one from the Alexandria database"}, "ground_state": {"method": "r²SCAN+rVV10", "program": "our DFT code", "energy_above_hull_meV_per_atom": 65, "magnetic_order": "none"}, "repeats": [{"of": "the analysis of the shells", "report": ["Where the record gives no value, any figure that this repeat has for it isn't a value either.", "Our own script projected VASP's r²SCAN+rVV10 states of our DFT code's structure on free atoms' orbitals, made orthogonal by Löwdin's method, so counts and shares are approximate.", "Filled states per atom, of the shells that this analysis covers, with their centre, and in brackets their mean energies around the 10% and the 90% mark: Tl 6s, 1.9 electrons at −3.52 eV (−4.90 to −0.42); Tl 6p, 0.8 electrons at −4.05 eV (−14.15 to −0.78); Zr 4d, 2.5 electrons at −3.12 eV (−10.02 to −1.61); Br 4p, 5.3 electrons at −1.88 eV (−3.54 to −0.61).", "Energies are from the valence-band top, and states are counted down to −17 eV. A shell may have gaps between its marks, and a little weight in a distant band can pull either one far out."]}, {"of": "the analysis of the band edges", "report": ["Where the record gives no value, any figure that this repeat has for it isn't a value either.", "Our own script projected VASP's r²SCAN+rVV10 states of our DFT code's structure on free atoms' orbitals, made orthogonal by Löwdin's method, so counts and shares are approximate.", "States within 0.3 eV of the valence-band top: 67% Br 4p, 26% Tl 6s, 5% Tl 6p and 1% Zr 4d. The highest filled state itself is 59% Br 4p, 35% Tl 6s and 4% Tl 6p.", "States within 0.3 eV of the conduction-band bottom: 76% Zr 4d, 13% Br 4p and 8% Tl 6p. The lowest empty state itself is 78% Zr 4d, 11% Tl 6p and 8% Br 4p.", "The analysis covers only Tl 6s, Tl 6p, Zr 4d and Br 4p, so any other shell, such as the s of Zr, counts among the other orbitals, however large its part."]}], "notes_on_the_results": {"notes": ["Part of Tl 6p lies far down, among the s bands, which pull its lower mark down to −14.2 eV, and can pull its centre too, which comes out at −4.17 eV, so neither is given as a value.", "Part of Zr 4d lies far down, among the s bands, which pull its lower mark down to −10.1 eV, and can pull its centre too, which comes out at −3.14 eV, so neither is given as a value."]}, "run_times": {"this_property": ["Our DFT code, r²SCAN+rVV10 single point with density of states (11 atoms, 4×4×4 k-mesh, 8×8×8 k-mesh for the density of states): 67 s on 16 vCPUs (Intel Xeon)."]}}